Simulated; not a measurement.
{"formula": "CaCrIn5", "space_group": "P4/mmm", "property": "magnetic ground state among collinear orders", "method": {"name": "r²SCAN", "program": "dft", "known_error": "On metals of V to Ni other than oxides and halides in our tests, it told rightly whether a magnet has a net moment or is an antiferromagnet in 82 of 96, made strong magnets' net moments 14% too large on average, and gave moments to 13 of 22 that have no magnetic order. Its competing phases and elements may have used any of our builds. Put on one zero, their energies agreed within 0.13 meV per atom in nine of ten, but about one magnetic run in fifty ended in another state."}, "notes": ["The moments are spins alone, and a site's is that within a sphere whose radius is about 0.4 of its atom's shortest bond.", "A label such as In2 counts that element's sites, in the structure's order.", "Moments that are too large can reverse the polarisation's sign, as they do in iron.", "r²SCAN puts the magnetic metals Cr, Fe and Co too low in energy beside many of their compounds, so one that has been made can seem unstable, most of all where that element is among its competing phases.", "In our tests r²SCAN made most magnetic metals' net moments too large, a few by over half. A weak moment can be several times too large, and even a large one may not be real."], "caution": "Some of these results are doubtful; see the notes after them.", "values": {"magnetic_order": "ferromagnetic", "kind_of_order_is_decided_in_this_method": true, "net_moment_μB_per_formula_unit": 3.55, "magnetisation_T": 0.24, "site_moments_μB": {"Ca": -0.05, "Cr": 3.58, "In2": -0.03}, "spin_polarisation_at_fermi_level_percent": -2, "list_of_orders": [{"order": "parallel spins", "energy_meV_per_magnetic_atom": 0}, {"order": "spins opposed in none of the Cr–Cr pairs at 4.77 Å and all at 7.55 Å", "energy_meV_per_magnetic_atom": 10.4}, {"order": "spins opposed in 1/4 of the Cr–Cr pairs at 4.77 Å and all at 7.55 Å", "energy_meV_per_magnetic_atom": 48}, {"order": "spins opposed in half of the Cr–Cr pairs at 4.77 Å and all at 7.55 Å", "energy_meV_per_magnetic_atom": 98}, {"order": "spins opposed in all of the Cr–Cr pairs at 4.77 Å and all at 7.55 Å", "energy_meV_per_magnetic_atom": 237}]}, "structure": {"cell": {"a": 4.769, "c": 7.553}, "sites": [["Ca", "1a", 0, 0, 0], ["Cr", "1b", 0, 0, 0.5], ["In", "1c", 0.5, 0.5, 0], ["In", "4i", 0, 0.5, 0.2962]], "relaxed_in": "r²SCAN", "starting_structure": "a calculated one from the Alexandria database"}, "ground_state": {"method": "r²SCAN", "program": "dft", "energy_above_hull_meV_per_atom": 40}, "notes_on_the_results": {"notes": ["By their coarse meshes of k-points, the list's energies can be several meV off.", "The polarisation is averaged over about 0.1 eV, and is negative since it favours the minority spin.", "This is the lowest state found from seven collinear starts. The list's distances and energies, per Cr, are from rougher runs with fewer k-points, on the structure relaxed from parallel spins. With the full k-points, and relaxed only where that promised a gain, the best other state lies 8.4 meV per Cr higher. The list leaves out further states, from +141 up."]}}